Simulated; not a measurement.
{"formula": "CaB2N2H10", "space_group": "C2", "property": "large polarons", "method": {"name": "r²SCAN+rVV10, by Fröhlich's model and Feynman's solution of it, from the band masses, the Born charges and the vibrations at Γ, with the response to a field in r²SCAN", "program": "dft", "known_error": "In our tests on six simple semiconductors and halides, the electrons' coupling lay within 20% of the value that follows from measurements in five (listed by Devreese, arXiv:cond-mat/0004497) and was half of it in CuCl (whose measured phonon we took from memory), and holes, edges of d or f bands and compounds of Pb, Bi or Po weren't tested."}, "notes": ["Masses are in electron masses, at the polar phonons' energy from each band edge, and α is the Fröhlich coupling. The model leaves out short-range forces, which can trap a carrier whatever its α.", "Here k is in the reciprocal vectors of the cell that is given.", "The remaining notes are on the crystal's structure and ground state.", "The gap in r²SCAN+rVV10 is typically 20 to 30% too narrow, by our tests."], "caution": "Some of these results are doubtful; see the notes after them.", "values": {"electron_frohlich_coupling": 2.5, "electron_polaron_binding_meV": 130, "electron_polaron_mass_m_e": 1.2, "hole_frohlich_coupling": 4.48, "hole_polaron_binding_meV": 242, "hole_polaron_mass_m_e": null, "mean_longitudinal_polar_phonon_meV": 50}, "structure": {"cell": {"a": 9.037, "b": 4.201, "c": 6.316, "beta": 93.45}, "sites": [["Ca", "2a", 0, 0, 0], ["B", "4c", 0.1713, 0.5087, 0.2168], ["N", "4c", 0.1679, 0.098, 0.7147], ["H", "4c", 0.0746, 0.6628, 0.3026], ["H", "4c", 0.1356, -0.0133, 0.5767], ["H", "4c", 0.1515, 0.2281, 0.2593], ["H", "4c", 0.1474, 0.5388, 0.0211], ["H", "4c", 0.1569, 0.3338, 0.6812]], "relaxed_in": "r²SCAN+rVV10", "starting_structure": "a calculated one from the Materials Project"}, "ground_state": {"method": "r²SCAN+rVV10", "program": "dft", "energy_above_hull_meV_per_atom": 37, "magnetic_order": "none"}, "notes_on_the_results": {"notes": ["ε∞ is 2.81 and ε₀ is 5.50, and 1/ε∞ − 1/ε₀, as a mean over directions, is 0.170. The longitudinal polar modes that screen most lie between 23 and 158 meV. One mean stands for them only roughly.", "Electrons, at Γ: the conductivity mass is 0.68, and α uses ⟨√m⟩² = 0.70. Summed over the polar modes, α is 2.50, and with a mean phonon of 50 meV the length √(ħ/2mω) is 10.4 Å. The polaron is bound by 130 meV, and its mass is 1.2.", "Holes, at the zone-boundary point k = (1, 0, 0): the conductivity mass is 2.0, and α uses ⟨√m⟩² = 2.3. Summed over the polar modes, α is 4.48, and with a mean phonon of 51 meV the length √(ħ/2mω) is 5.7 Å. The polaron is bound by 242 meV, and its mass is 11. With the band's anisotropy, the coupling is taken to add to the polaron's mass as α = 5.59 would in a round band. By direction and band, the masses run from about 1.0 to 4.4 or more, so one mass stands for them only roughly. The polaron's mass counts as no value, since at so strong a coupling it rises steeply with any error in α, and the carrier may trap itself."]}, "run_times": {"this_property": ["r²SCAN+rVV10 finite-difference Γ-point phonons with their ground state (15 atoms, 72 k-points): 67 s on 16 vCPUs (AMD EPYC).", "r²SCAN DFPT permittivity and Born charges with their ground state (15 atoms, 72 k-points, further k-points of its own for the field's response): 8 s on 16 vCPUs (AMD EPYC).", "r²SCAN+rVV10 single point with band energies, 2 runs (15 atoms, 72 k-points, bands at 105 k-points): 5 to 7 s each on 16 vCPUs (AMD EPYC).", "Together these used 23 vCPU-minutes."]}}